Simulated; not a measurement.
{"formula": "KAgBeCl4", "space_group": "P2_1/m", "property": "refractive index and optical absorption", "method": {"name": "r²SCAN+rVV10 by independent particles, moved to HSE06's gap, without excitons, local fields, phonons or spin–orbit coupling", "program": "dft", "known_error": "In our tests on 54 crystals with direct gaps over 1.2 eV, it missed the refractive index measured below the gap by 3% on average, while Abbe numbers were about a quarter too high, and absorption near the edge was often only half the measured."}, "notes": ["The onsets rest on HSE06's gap, which is too narrow in such halides, and leave out excitons, which lower a real edge and so take back part of that error. In our tests on five, that gap lay from 1.5 eV under the measured edge of absorption to 0.3 above it.", "The remaining notes are on the crystal's structure and ground state.", "r²SCAN+rVV10 puts Cu's and Ag's filled d levels too high, so such a compound's gap is typically 1 to 2 eV too narrow, and can close."], "structure": {"cell": {"a": 6.2, "b": 6.68, "c": 8.131, "beta": 107.78}, "sites": [["K", "2e", 0.2282, 0.25, 0.429], ["Ag", "2e", 0.2806, 0.25, 0.9534], ["Be", "2e", 0.7089, 0.25, 0.8144], ["Cl", "2e", 0.8878, 0.25, 0.6428], ["Cl", "2e", 0.9157, 0.25, 0.0579], ["Cl", "4f", 0.502, 0.5088, 0.2286]], "relaxed_in": "r²SCAN+rVV10", "starting_structure": "a calculated one from the Alexandria database"}, "values": {"refractive_index_at_long_wavelengths": 1.73, "electronic_permittivity": 3.0, "refractive_index_at_589_nm": 1.75, "refractive_index_at_589_nm_by_polarisation": {"along b": 1.74, "at 45° from c": 1.75, "at 28° from a": 1.77}, "birefringence_at_long_wavelengths": 0.029, "birefringence_at_589_nm": 0.03, "abbe_number": 48, "onset_of_direct_absorption_at_1_per_μm_eV": 5.82, "onset_above_band_gap_eV": 0.7, "onset_of_direct_absorption_at_10_per_μm_eV": 6.85, "direct_absorption_at_589_nm_per_μm": 0, "efficiency_of_an_ideal_solar_cell_0.5_μm_thick_by_direct_absorption_percent": 0.0}, "ground_state": {"method": "r²SCAN+rVV10", "program": "dft", "energy_above_hull_meV_per_atom": 12, "magnetic_order": "none"}, "notes_on_the_results": {"notes": ["Every transition is moved up by 1.03 eV, which makes the least direct gap 5.18 eV, as in HSE06. The band gap in HSE06 is 5.11 eV, and without phonons nothing is absorbed between the two.", "The transition across r²SCAN+rVV10's least direct gap, at Γ, is forbidden or nearly so: its Kane energy 2|p|²/m is under 0.01 eV. The first transition at that point whose mean Kane energy is 1 eV or more lies 0.60 eV higher.", "Direct absorption that is under 1 per μm, but can still matter in a thick piece, begins at the least direct gap of 5.18 eV.", "Some polarisation reaches 1 per μm at 5.78 eV, and at 6.16 eV all of them do, a spread of 0.38 eV. The first polarisation lies along b and the last nearly perpendicular to the ab plane, 90° apart.", "Up to 12 eV, the mean ε₂, smoothed by 0.1 eV, has peaks of 4.6 at 9.9 eV and 4.6 at 11.2 eV."]}, "run_times": {"this_property": ["HSE06 single point with band energies (14 atoms, 3×3×3 k-mesh, bands at 9 k-points): 21 s on 16 vCPUs (Intel Xeon).", "r²SCAN+rVV10 single point with independent-particle optics (14 atoms, 60 k-points, 118 bands, k·p interpolation between the k-points): 75 s on 4 vCPUs (Intel Xeon).", "r²SCAN+rVV10 single point with independent-particle optics (14 atoms, 60 k-points, 1 k-point for the optics, 31 empty bands): 38 s on 4 vCPUs (Intel Xeon).", "Together these used 13 vCPU-minutes."]}}